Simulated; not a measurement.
{"formula": "AgIrS2", "space_group": "P2_1/m", "property": "Bader charges", "method": {"name": "r²SCAN, with Bader's analysis of the density", "program": "our DFT code", "known_error": "In our tests on over 100 crystals, our DFT code's and VASP's mean charges of an element differed by 0.01 e in the median, and by about 0.3 e at most, in perchlorates, where our DFT code's match a calculation with all the electrons."}, "notes": ["A Bader charge is not an oxidation state: in a salt it's usually smaller, and in an alloy it also counts how the atoms share the space.", "Our own script averages the atoms' charges, and gives any maximum of the density on a bond between two like atoms of a non-metal or metalloid to those atoms.", "The values leave out spin–orbit coupling.", "The remaining notes are on the crystal's structure and ground state.", "r²SCAN puts Cu's and Ag's filled d levels too high, so such a compound's gap is typically 0.6 to 1.1 eV too narrow, and can close."], "values": {"mean_charges_e": {"Ag": 0.3, "Ir": 0.62, "S": -0.46}, "mean_basin_volumes_Å3": {"Ag": 25.2, "Ir": 15.7, "S": 18.8}}, "structure": {"cell": {"a": 6.188, "b": 3.571, "c": 7.393, "beta": 106.18}, "sites": [["Ag", "2e", 0.2234, 0.25, 0.0012], ["Ir", "2e", 0.7499, 0.25, 0.4969], ["S", "2e", 0.1352, 0.25, 0.6661], ["S", "2e", 0.3588, 0.25, 0.3362]], "relaxed_in": "r²SCAN", "starting_structure": "a calculated one from the Alexandria database"}, "ground_state": {"method": "r²SCAN", "program": "our DFT code", "energy_above_hull_meV_per_atom": 0, "magnetic_order": "none"}, "run_times": {"this_property": ["Our DFT code, r²SCAN single point with Bader charges (8 atoms, 240 k-points): 21 s on 4 vCPUs (AMD EPYC)."]}}